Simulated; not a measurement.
{"formula": "LaCoIn5", "space_group": "P4/mmm", "property": "surface energy and work function", "of": {"face": "(1 0 0)", "terminations": ["LaCoIn2, with 3 In at 2.32 Å beneath it as cut", "3 In, with LaCoIn2 at 2.32 Å beneath it as cut"]}, "method": {"name": "r²SCAN on a slab", "program": "dft", "known_error": "In our r²SCAN tests on four faces of Fe and Ni, work functions were 0.25 to 1.0 eV too low, and Fe's mean surface energy matched measurement; other magnets' are untested."}, "notes": ["The slab was started in the crystal's magnetic order, and no other was tried at the face.", "The surface stress is rough: in our test on one face of a metal, it went from 0.8 to 1.9 N/m with the mesh and the thickness.", "The moments are sizes, for each element's outermost atoms, however deep those lie. Each is within a sphere whose radius is about 0.4 of its atom's shortest bond, so a change in that bond at the face changes the value by that alone.", "The cut breaks 16.9 In–In (3.28 to 3.33 Å), 11.3 La–In (3.28 to 3.33 Å) and 5.6 Co–In (2.73 Å) bonds per nm², for the two new faces together.", "The slab's two sides differ, so its energy and stress are their means, and any pair of numbers is in the order of the terminations.", "The slab is bare and stoichiometric. A learned potential (PET-OMat) chose its cut and starting positions, from which r²SCAN relaxed it, with its middle held. A reconstruction may have been missed, and no other thickness was tried.", "The remaining notes are on the crystal's structure and ground state.", "r²SCAN puts the magnetic metals Cr, Fe and Co too low in energy beside many of their compounds, so one that has been made can seem unstable, most of all where that element is among its competing phases."], "caution": "The crystal's structure or ground state is in some doubt; see the notes after the results.", "structure": {"cell": {"a": 4.644, "c": 7.643}, "sites": [["La", "1a", 0, 0, 0], ["Co", "1b", 0, 0, 0.5], ["In", "1c", 0.5, 0.5, 0], ["In", "4i", 0, 0.5, 0.3124]], "relaxed_in": "r²SCAN", "starting_structure": "a calculated one from the Materials Project", "slab": {"atoms": 42, "thickness_A": 13.9, "surface_cell": {"a": 8.94, "b": 8.94, "gamma": 117.4}}}, "values": {"mean_surface_energy_J_per_m2": 0.86, "work_function_eV": [3.58, 4.27], "mean_tensile_surface_stress_averaged_over_directions_N_per_m": 1.0, "outer_atoms_move_out_from_slab_middle_A": [{"La": 0.12, "Co": -0.19, "In": 0.13}, {"In": {"least": 0.01, "greatest": 0.19}}], "moment_within_spheres_of_topmost_atoms_μB": [{"Co": 1.69}, {"Co": 1.13}], "their_moment_within_spheres_in_the_crystal_μB": [{"Co": 0.89}, {"Co": 0.89}]}, "ground_state": {"method": "r²SCAN", "program": "dft", "energy_above_hull_meV_per_atom": 16, "magnetic_order": "antiferromagnetic"}, "notes_on_the_results": {"notes": ["Another cut of this face gives 0.93 J/m².", "The remaining notes are on the crystal's structure and ground state.", "Only some starts reach its moments, and DFT often gives such a metal moments that the real one lacks, so this one's may not be real."]}, "run_times": {"this_property": ["The learned potential PET-OMat, first guess at the structure, which DFT may not use (14 atoms): 10 s on 4 vCPUs (AMD EPYC).", "The learned potential PET-OMat, screening and relaxations of candidate slabs, 4 runs (at most 96 atoms): from 33 s (1 face) to 3.0 min (12 faces) on 16 vCPUs, summing to 4.9 min.", "r²SCAN relaxation in a fixed cell, 5 runs (spin-polarised, cell with vacuum): from 76 s (28 atoms, 36 k-points, 5 steps) to 4.6 min (42 atoms, 20 k-points, 7 steps) on 16 vCPUs (AMD EPYC), summing to 15 min.", "r²SCAN single point, 8 runs (spin-polarised): from 28 s (14 atoms, 9×9×9 k-mesh) to 3.9 min (42 atoms, 49 k-points, cell with vacuum) on 16 vCPUs (AMD EPYC), summing to 18 min.", "Together these used 10 vCPU-hours.", "These runs were for 5 cuts of its faces together."]}}